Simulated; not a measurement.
{"formula": "AuGaS2", "space_group": "Cc", "property": "point defect", "of": {"defect": "interstitial Au"}, "method": {"name": "HSE06 supercell at one k-point, with the atoms held where r²SCAN left them after a search in PBEsol, and corrected for its size", "program": "VASP 6.6.1, with our DFT code for the band gap and the permittivities, and pydefect 0.10.1 for the correction"}, "notes": ["Charges from +3 to −3 were calculated, in a supercell of 48 atoms whose images lie 10.6 Å apart. There, at one mean-value k-point, away from Γ, VASP relaxed 16 defect structures with PBEsol, and then, with r²SCAN, the best at each charge that the defect held. A relaxation stops, often at its first step in the second functional, once it is predicted to gain under 4 meV more in the first or 8 meV in the second, and that gain is counted. One that runs out of steps may have up to 50 meV left. The size correction (after Kumagai and Oba) uses a static permittivity of 8.5 to 10.8 by axis.", "Only its likeliest places were calculated, so a lower one may have been missed. Only the nearest neighbours are listed, so longer bonds may be left out.", "The remaining notes are on the crystal's structure and ground state.", "The gap in r²SCAN is typically 20 to 30% too narrow, by our tests.", "With spin–orbit coupling a gap in r²SCAN is usually too narrow, so it needn't be nearer the real one than the gap without."], "caution": "Some of these results are doubtful; see the notes after them.", "values": {"host_band_gap_eV": 2.15, "stable_charges": [1, -1], "transition_levels": [{"charges": "+1/-1", "above_valence_band_eV": 1.61, "below_conduction_band_eV": 0.53}]}, "structure": {"cell": {"a": 8.648, "b": 8.611, "c": 6.265, "beta": 131.18}, "sites": [["Au", "4a", 0, 0.0125, 0], ["Ga", "4a", 0.0865, 0.3797, 0.4597], ["S", "4a", 0.1691, 0.38, 0.1793], ["S", "4a", 0.2568, 0.1706, 0.7707]], "relaxed_in": "r²SCAN", "starting_structure": "a calculated one from the Alexandria database"}, "ground_state": {"method": "r²SCAN", "program": "our DFT code", "energy_above_hull_meV_per_atom": 34, "magnetic_order": "none"}, "notes_on_the_results": {"notes": ["VASP then ran HSE06 on five of the defect's structures and on the perfect cell, with the atoms held. Those are the states that were stable in r²SCAN or might become so, with any other spin that lay lowest in PBEsol but that neither of the two could hold, and the hybrid hasn't tested any other charge. The valence-band top is the perfect cell's highest level, moved by r²SCAN's step from its k-point to the true top, and the gap of 2.1 eV is HSE06's by our DFT code. These values leave out spin–orbit coupling, which narrows the ground state's gap by 0.15 eV.", "As the Fermi level rises through the gap, the defect's charge goes from +1 to −1. (+1/−1) lies 1.61 eV above the valence-band top and 0.53 eV below the conduction-band bottom. It takes more than one electron at once (negative U), and there the charge 0 lies 0.34 eV higher.", "Counting from the valence-band top, the study from r²SCAN's energies, in the same gap, has (+1/−1) at 1.47 eV.", "At a charge of +1, it has 3 S at 2.39 to 2.59 Å and 1 Au at 2.90 Å. At a charge of −1, it has 2 Ga at 2.41 to 2.45 Å and 2 S at 2.42 to 2.56 Å, and one S atom has moved 1.2 Å away from it.", "At a charge of −3 at least one starting structure didn't settle, or rearranged the whole cell, and is left out. Where Au has a partly filled d or f shell, its levels are less sure, since its structures and spins come from semilocal functionals, and a hybrid too can misplace such a shell.", "The remaining notes are on the crystal's structure and ground state.", "Learned potentials relaxed some other structures of this formula and put them higher, and DFT didn't calculate them, so one may still be lower."], "on_the_method": {"known_error": "This sort of defect wasn't checked systematically, but donors' levels deeper than 0.1 eV were 0.3 eV from measured ones on average, and anion vacancies' 0.5 eV."}}, "run_times": {"this_property": ["Our DFT code, r²SCAN single point (8 atoms, 60 k-points): 22 s on 4 vCPUs (Intel Xeon).", "Our DFT code, HSE06 single point with band energies (8 atoms, 60 k-points, bands at 4 k-points): 75 s on 16 vCPUs (Intel Xeon).", "Our DFT code, r²SCAN single point with band energies (8 atoms, 5×5×5 k-mesh, bands at 4 k-points): 6 s on 4 vCPUs (AMD EPYC).", "Our DFT code, r²SCAN DFPT Γ-point phonons, permittivity and Born charges with their ground state (8 atoms, 100 k-points, further k-points of its own for the field's response): 90 s on 16 vCPUs (Intel Xeon).", "pydefect, finite-size charge corrections, 26 runs: 2 to 4 s each on 4 vCPUs, summing to 59 s.", "Its runs, timed or not, include those on the perfect crystal, and the semilocal search for the defect's structures."]}}